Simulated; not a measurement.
{"formula": "Y3Ni2PdAl3", "space_group": "P-62m", "property": "orbital make-up of the electronic states", "method": {"name": "r²SCAN, with Löwdin's projections of the states", "program": "our DFT code", "known_error": "In our tests on 61 crystals, our DFT code and VASP agreed within 0.05 eV on a centre and 1 point on a share nine times in ten, but another choice of orbitals often changes a share by 10 to 60% of itself, and typically moves a centre by 0.1 eV, or by 0.3 for an early metal's d and 0.7 for a metal's p."}, "notes": ["Our DFT code projects the states on free atoms' orbitals, made orthogonal by Löwdin's method, and our own script averages over energy, so counts and shares are approximate.", "A shell's centre is the mean energy of the middle 80% of its filled states, over all its element's atoms, and its marks are the means around their 10% and 90% points. Its count includes its share of the bonds, so a formally empty shell has one too.", "Energies are from the Fermi level, and states are counted down to −12 eV, or −17 for Y 4d and Al 3p. A shell may have gaps between its marks, so its centre is a mean and needn't be a level. Weight in a distant band can pull a mark far out, and the centre too.", "Densities of states are of both spins, and are converged to about 5%, except beside narrow peaks and in dips. Those at the Fermi level are averaged over about 0.1 eV, so beside a steep edge they take in its tail.", "The rest of the states lies in shells that aren't named, such as most elements' outer s, or in no orbital, as between the atoms. Most metals' empty p shells aren't projected on, so their neighbours' counts and shares take in part of that weight.", "The d shell of Y is wide enough to take in part of the neighbours' states, so its weight in the filled states and at the Fermi level can be too high."], "values": {"filled_shells": {"Y 4d": {"electrons_per_atom": 2.2, "centre_eV": -2.13, "lower_mark_eV": -4.9, "upper_mark_eV": -0.3}, "Ni 3d": {"electrons_per_atom": 8.9, "centre_eV": -1.84, "lower_mark_eV": -2.5, "upper_mark_eV": -1.1}, "Pd 4d": {"electrons_per_atom": 9.3, "centre_eV": -3.93, "lower_mark_eV": -5.3, "upper_mark_eV": -2.5}, "Al 3p": {"electrons_per_atom": 2.3, "centre_eV": -2.53, "lower_mark_eV": -5.6, "upper_mark_eV": -0.4}}, "states_at_the_fermi_level_per_eV_per_atom": 0.76, "mean_states_per_eV_per_atom_in_ranges_from_the_fermi_level": {"−1.5 to 0 eV": 0.7, "−0.3 to 0 eV": 0.71, "0 to 0.3 eV": 0.72, "0 to 1.5 eV": 0.49}, "shares_at_the_fermi_level_percent": {"Y 4d": 39, "Al 3p": 31, "Ni 3d": 15, "Pd 4d": 3, "the rest": 12}, "states_at_the_fermi_level_per_eV_per_atom_of_its_element": {"Y 4d": 0.9, "Ni 3d": 0.5, "Pd 4d": 0.2, "Al 3p": 0.71}}, "structure": {"cell": {"a": 7.057, "c": 3.909}, "sites": [["Y", "3f", 0.4216, 0, 0], ["Ni", "2d", "1/3", "2/3", 0.5], ["Pd", "1a", 0, 0, 0], ["Al", "3g", 0.7559, 0, 0.5]], "relaxed_in": "r²SCAN", "starting_structure": "a calculated one from the Open Quantum Materials Database"}, "ground_state": {"method": "r²SCAN", "program": "our DFT code", "energy_above_hull_meV_per_atom": 41, "magnetic_order": "none"}, "notes_on_the_results": {"notes": ["Within 1.5 eV of the Fermi level the density of states, per eV and atom and averaged over about 0.1 eV, is highest (1.08) at −1.45 eV. It stays above half of that from −2.93 to −1.23 eV, which reaches beyond those 1.5 eV. Within 1.5 eV of the Fermi level it is lowest (0.30) at the upper end of that range."]}, "run_times": {"this_property": ["Our DFT code, r²SCAN single point with density of states (9 atoms, 324 k-points, 2,057-point k-mesh for the density of states): 18 s on 16 vCPUs (AMD EPYC)."]}}